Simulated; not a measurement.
{"material": "YPd₃ on c-BN(001)", "family": "contacts to nitride semiconductors", "design": {"semiconductor": "c-BN", "face": "(001)", "contact": "YPd3"}, "name": "YPd₃ on c-BN(001)", "semiconductor": "c-BN", "semiconductor_face": "(001)", "contact": "YPd3", "contact_structure": "relaxed from COD 1522384", "contact_space_group": "Pm-3m", "spin": "none, so any magnetic order is left out", "terminating_element": null, "segregated_element": null, "method": "Periodic cells of alternating semiconductor and contact, each with two interfaces and its own orientation of the contact, which takes the strain. The learned potential PET-MAD chose each cell's endings and arrangement. Our DFT code then relaxed all but the semiconductor's middle in r²SCAN (PAW, 480 eV). A barrier joins r²SCAN's Fermi level to the bulk's HSE06 band edges through the electrostatic potential in that middle, with spin–orbit coupling in the valence edge. It and the interface energy are means of the cell's two interfaces. The interface energy is against the bulk semiconductor and the strained contact, whose strain energy is the learned potential's, at the chemical potentials given, which are in the middle of any range that is left free, and against the pure element for any added atoms. That with no reservoir has each cell at the potentials that favour it least, of those that the two crystals allow. A relaxation has settled once its forces are under 0.12 eV/Å and the next step promises under 0.03 eV, or once they are under 0.35 eV/Å and two steps have gained under 0.03 eV.", "check_against_measurements": {"summary": "This method failed its comparison with measurements on such contacts. Against published electron barriers of 13 contacts on GaN and AlN, it was 1.16 eV off (root mean square), though studies of n-type and p-type layers differ by more than that among themselves. Within one study, the difference between two contacts was 1.00 eV off, which is worse than the 0.42 eV of predicting none. AlGaN₂, BN, most compounds and interface energies are unchecked. That comparison came before the search was made to favour stoichiometric faces, and a rerun of most of its cases was still worse than predicting none. The calculated gaps of GaN and AlN are 3.15 and 5.61 eV, against a measured 3.43 (Liu et al., MRS Proceedings) and 6.02 (Physical Review B 82, 075208, 2010). So these values are this method's, and aren't known to be a real contact's.", "properties": {}}, "notes": ["with one cell, the barrier is that of the arrangement found, and another search could give a different one", "every interface is clean and at 0 K; the search lets the outer 3 to 4 Å of each crystal mix, which for a reactive metal can take up most or all of the contact, as that may be only 11 Å thick", "the search is short and can miss the lowest arrangement, and the barriers have no image lowering or band bending", "the k-mesh is shifted to leave out the zone's centre, so states at a band's very edge aren't sampled; a negative barrier means that the Fermi level lies in the band, and its size is rough", "VASP supplied the band edges' small steps from the k-mesh to the true extrema, and the spin–orbit shift", "in choosing the cells, any more or less N than a stoichiometric face has was priced at whichever end of the semiconductor's range of chemical potentials favours it least"], "electron_barrier_eV": 4.34, "hole_barrier_eV": 1.44, "hse06_band_gap_eV": 5.78, "interface_energy_J_per_m2": 3.6, "interface_energy_with_no_reservoir_J_per_m2": 4.51, "values_are": "means over the cells", "cells_without_a_result": 0, "barrier_standard_error_eV": 0.27, "barrier_standard_error_is": "from the 0.27 eV by which such a contact's cells usually scatter", "chemical_potentials_against_the_elements_eV": {"B": -1.32, "N": -1.32, "Y": -1.81, "Pd": -0.6}, "cells": [{"contact_face": "(100)", "contact_strains_percent": [-1.3, -1.3], "area_angstrom2": 32.6, "formula": "B39N40Pd20Y8", "electron_barrier_eV": 4.34, "hole_barrier_eV": 1.44, "interface_energy_J_per_m2": 3.6, "k_mesh": [6, 6, 1], "largest_force_eV_per_angstrom": 0.332, "relaxation_settled": true, "thickest_mixed_layer_angstrom": 0.0, "contact_atoms": 28, "contact_atoms_over_3.6_angstrom_from_the_semiconductors": 20, "structure_from_the_learned_potential": {"lattice_angstrom": [[2.555, 5.11, 0.0], [-5.11, 2.555, 0.0], [1.278, 0.006, 29.931]], "species": ["Pd", "Pd", "Pd", "Pd", "Pd", "Pd", "Y", "Y", "B", "B", "N", "N", "N", "N", "N", "B", "B", "B", "B", "B", "N", "N", "N", "N", "N", "B", "B", "B", "B", "B", "N", "N", "N", "N", "N", "B", "B", "B", "B", "B", "N", "N", "N", "N", "N", "B", "B", "B", "B", "B", "N", "N", "N", "N", "N", "B", "B", "B", "B", "B", "N", "N", "N", "N", "N", "B", "B", "B", "B", "B", "N", "N", "N", "N", "N", "B", "B", "B", "B", "B", "N", "N", "N", "N", "N", "B", "B", "Y", "Y", "Pd", "Pd", "Pd", "Pd", "Pd", "Pd", "Y", "Y", "Pd", "Pd", "Pd", "Pd", "Pd", "Pd", "Y", "Y", "Pd", "Pd"], "cartesian_positions_angstrom": [[-1.276, 1.274, -10.967], [-3.829, 2.55, -10.941], [-2.554, 5.103, -10.67], [0.005, 3.826, -10.645], [2.064, 4.822, -9.014], [-2.061, 2.836, -9.01], [-0.844, 5.284, -7.998], [0.865, 2.38, -7.98], [2.444, 5.071, -7.031], [-2.459, 2.592, -7.032], [-0.005, 3.836, -6.358], [-2.546, 6.392, -6.325], [-2.575, 3.824, -6.328], [-2.557, 1.37, -6.276], [-0.003, 1.183, -6.273], [-1.232, 3.844, -5.481], [1.222, 3.819, -5.479], [-1.287, 6.396, -5.408], [-3.827, 3.819, -5.405], [-1.279, 1.276, -5.406], [-1.276, 5.115, -4.522], [1.271, 2.547, -4.521], [1.258, 5.102, -4.505], [-1.266, 2.56, -4.508], [-3.836, 2.552, -4.487], [-0.006, 5.108, -3.614], [-2.548, 2.555, -3.609], [-2.557, 5.11, -3.625], [-0.011, -0.0, -3.609], [0.0, 2.557, -3.615], [0.0, 6.387, -2.71], [-2.555, 3.832, -2.71], [-2.555, 6.387, -2.71], [0.0, 1.278, -2.71], [0.0, 3.832, -2.71], [1.278, 3.832, -1.807], [-1.278, 1.278, -1.807], [-1.278, 3.832, -1.807], [-1.278, 6.387, -1.807], [-3.832, 3.832, -1.807], [1.278, 5.11, -0.903], [-1.278, 2.555, -0.903], [-1.278, 5.11, -0.903], [-3.832, 2.555, -0.903], [-3.832, 5.11, -0.903], [-2.555, 5.11, 0.0], [0.0, 0.0, 0.0], [0.0, 2.555, 0.0], [0.0, 5.11, 0.0], [-2.555, 2.555, 0.0], [-2.555, 6.387, 0.903], [0.0, 1.278, 0.903], [0.0, 3.832, 0.903], [0.0, 6.387, 0.903], [-2.555, 3.832, 0.903], [-1.278, 3.832, 1.807], [-1.278, 6.387, 1.807], [-3.832, 3.832, 1.807], [1.278, 3.832, 1.807], [-1.278, 1.278, 1.807], [-1.278, 5.11, 2.71], [-3.832, 2.555, 2.71], [-3.832, 5.11, 2.71], [1.278, 5.11, 2.71], [-1.278, 2.555, 2.71], [0.001, 2.569, 3.607], [-0.001, 5.112, 3.615], [-2.554, 2.555, 3.625], [-2.551, 5.108, 3.617], [0.001, -0.008, 3.61], [-0.0, 1.282, 4.483], [-2.549, 6.376, 4.507], [-0.008, 3.848, 4.506], [0.006, 6.384, 4.517], [-2.56, 3.834, 4.52], [1.277, 3.834, 5.403], [-1.267, 1.28, 5.403], [-3.842, 3.834, 5.405], [-1.261, 6.335, 5.478], [-1.289, 3.887, 5.481], [1.375, 5.109, 6.276], [1.18, 2.56, 6.276], [-1.274, 2.538, 6.32], [-3.837, 2.573, 6.321], [-1.279, 5.112, 6.358], [-2.515, 7.556, 7.029], [-0.043, 2.668, 7.028], [0.174, 5.964, 7.988], [-2.732, 4.262, 7.989], [-0.288, 3.057, 9.013], [-2.273, 7.168, 9.013], [-1.278, 5.113, 10.654], [-2.554, 2.559, 10.665], [0.0, 1.277, 10.932], [1.279, 3.831, 10.971], [0.604, 5.782, 12.879], [-3.157, 4.437, 12.881], [-0.645, 3.201, 12.902], [-1.911, 7.023, 12.903], [-2.553, 2.556, 14.982], [1.279, 3.834, 14.945], [0.002, 1.277, 14.97], [-1.276, 5.111, 14.963], [0.618, 5.7, 17.05], [-3.169, 4.516, 17.048], [-0.634, 3.198, 17.025], [-1.92, 7.023, 17.029]]}, "structure_relaxed_in_r2scan": {"lattice_angstrom": [[2.555, 5.11, 0.0], [-5.11, 2.555, 0.0], [1.271, 0.006, 29.724]], "species": ["Pd", "Pd", "Pd", "Pd", "Pd", "Pd", "Y", "Y", "B", "B", "N", "N", "N", "N", "N", "B", "B", "B", "B", "B", "N", "N", "N", "N", "N", "B", "B", "B", "B", "B", "N", "N", "N", "N", "N", "B", "B", "B", "B", "B", "N", "N", "N", "N", "N", "B", "B", "B", "B", "B", "N", "N", "N", "N", "N", "B", "B", "B", "B", "B", "N", "N", "N", "N", "N", "B", "B", "B", "B", "B", "N", "N", "N", "N", "N", "B", "B", "B", "B", "B", "N", "N", "N", "N", "N", "B", "B", "Y", "Y", "Pd", "Pd", "Pd", "Pd", "Pd", "Pd", "Y", "Y", "Pd", "Pd", "Pd", "Pd", "Pd", "Pd", "Y", "Y", "Pd", "Pd"], "cartesian_positions_angstrom": [[-1.269, 1.275, -10.823], [-3.824, 2.55, -10.909], [-2.548, 5.107, -10.622], [0.008, 3.829, -10.546], [2.127, 4.752, -8.969], [-2.111, 2.909, -8.969], [-0.828, 5.286, -7.973], [0.841, 2.378, -7.97], [2.464, 5.08, -7.01], [-2.457, 2.585, -7.011], [0.001, 3.832, -6.374], [-2.548, 6.391, -6.341], [-2.557, 3.83, -6.346], [-2.545, 1.359, -6.273], [-0.0, 1.194, -6.274], [-1.226, 3.842, -5.469], [1.227, 3.815, -5.467], [-1.273, 6.387, -5.393], [-3.827, 3.82, -5.392], [-1.272, 1.283, -5.392], [-1.27, 5.105, -4.525], [1.278, 2.548, -4.528], [1.267, 5.103, -4.52], [-1.262, 2.566, -4.508], [-3.836, 2.547, -4.498], [0.006, 5.106, -3.616], [-2.551, 2.557, -3.609], [-2.552, 5.11, -3.626], [-0.008, -0.002, -3.607], [0.005, 2.559, -3.615], [0.0, 6.387, -2.71], [-2.555, 3.832, -2.71], [-2.555, 6.387, -2.71], [0.0, 1.278, -2.71], [0.0, 3.832, -2.71], [1.278, 3.832, -1.807], [-1.278, 1.278, -1.807], [-1.278, 3.832, -1.807], [-1.278, 6.387, -1.807], [-3.832, 3.832, -1.807], [1.278, 5.11, -0.903], [-1.278, 2.555, -0.903], [-1.278, 5.11, -0.903], [-3.832, 2.555, -0.903], [-3.832, 5.11, -0.903], [-2.555, 5.11, 0.0], [0.0, 0.0, 0.0], [0.0, 2.555, 0.0], [0.0, 5.11, 0.0], [-2.555, 2.555, 0.0], [-2.555, 6.387, 0.903], [0.0, 1.278, 0.903], [0.0, 3.832, 0.903], [0.0, 6.387, 0.903], [-2.555, 3.832, 0.903], [-1.278, 3.832, 1.807], [-1.278, 6.387, 1.807], [-3.832, 3.832, 1.807], [1.278, 3.832, 1.807], [-1.278, 1.278, 1.807], [-1.278, 5.11, 2.71], [-3.832, 2.555, 2.71], [-3.832, 5.11, 2.71], [1.278, 5.11, 2.71], [-1.278, 2.555, 2.71], [-0.002, 2.562, 3.603], [-0.004, 5.11, 3.613], [-2.555, 2.556, 3.624], [-2.551, 5.11, 3.617], [0.001, -0.009, 3.608], [0.001, 1.279, 4.491], [-2.549, 6.374, 4.516], [-0.008, 3.845, 4.507], [0.006, 6.384, 4.523], [-2.553, 3.835, 4.528], [1.274, 3.835, 5.391], [-1.267, 1.274, 5.387], [-3.84, 3.836, 5.388], [-1.262, 6.341, 5.462], [-1.286, 3.878, 5.465], [1.361, 5.105, 6.272], [1.195, 2.562, 6.271], [-1.27, 2.544, 6.337], [-3.843, 2.563, 6.337], [-1.278, 5.11, 6.365], [-2.527, 7.572, 7.01], [-0.028, 2.647, 7.008], [0.174, 5.952, 7.962], [-2.729, 4.27, 7.964], [-0.336, 3.004, 8.968], [-2.218, 7.218, 8.969], [-1.276, 5.111, 10.55], [-2.554, 2.556, 10.603], [0.002, 1.279, 10.904], [1.278, 3.834, 10.844], [0.615, 5.764, 12.789], [-3.166, 4.459, 12.789], [-0.645, 3.211, 12.828], [-1.906, 7.011, 12.827], [-2.553, 2.556, 14.872], [1.28, 3.834, 14.854], [0.002, 1.279, 14.862], [-1.276, 5.112, 14.873], [0.642, 5.721, 16.942], [-3.193, 4.502, 16.941], [-0.622, 3.202, 16.901], [-1.929, 7.021, 16.902]]}}], "notes_on_the_results": {"notes": ["the search could add or remove atoms at the chemical potentials given, as if from a reservoir, and the interface energy includes what that gained; had the two crystals been their only source, with pure elements left over, the same cells would give 4.51 J/m², or less if those elements reacted in turn"]}, "run_times": ["structure search with the learned potential PET-MAD (107 atoms): 1,060 s on 16 vCPUs (AMD EPYC).", "r²SCAN relaxation in our DFT code (107 atoms): 81 s on 16 vCPUs (AMD EPYC).", "r²SCAN single point in our DFT code (107 atoms): 339 s on 16 vCPUs (Intel Xeon)."]}